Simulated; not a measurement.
{"formula": "CaBr2", "space_group": "Pnnm", "property": "relaxed structure and ground state", "method": {"name": "PBE+D3", "program": "dft", "in_general": "The crystal is relaxed with density functional theory in a plane-wave PAW code, using PBE+D3, with spin. That is PBE, a GGA functional, with the D3(BJ) correction for dispersion forces. DFT starts from a learned potential's guess (PET-MAD or PET-OMat) where that lies near the starting structure, and from the starting structure too where the guess goes far. A few collinear magnetic orders are tried wherever a moment survives, and the relaxation keeps the starting symmetry unless such an order lowers it. All this is at 0 K, for perfectly ordered crystals, without zero-point energy, spin–orbit coupling or a Hubbard U."}, "structure": {"cell": {"a": 6.475, "b": 6.888, "c": 4.3}, "sites": [["Ca", "2a", 0, 0, 0], ["Br", "4g", 0.2533, 0.3464, 0]], "relaxed_in": "PBE+D3", "starting_structure": "a measured one from the Crystallography Open Database", "before_relaxation": {"space_group": "Pnnm", "cell": {"a": 6.584, "b": 6.871, "c": 4.342}, "sites": [["Ca", "2a", 0, 0, 0], ["Br", "4g", 0.275, 0.325, 0]]}}, "values": {"volume_Å3_per_atom": 31.97, "density_g_per_cm3": 3.46, "formation_energy_eV_per_atom": -2.07, "band_gap_eV": 4.54, "least_direct_gap_eV": 4.54, "magnetic_order": "none"}, "measured": ["Measured at an unlisted temperature: a = 6.584 Å, b = 6.871 Å and c = 4.342 Å (Brackett et al., Journal of Inorganic and Nuclear Chemistry 25, 1295, 1963; COD 4031227). The relaxed volume is 2.4% smaller. In the measured cell, the relaxed fractional coordinates put every atom within 0.21 Å of its measured place."], "notes_on_the_results": {"notes": ["Relaxed CaBr₂: space group Pnnm, 6 atoms in the primitive cell, 31.97 Å³ per atom, 3.46 g/cm³", "Neighbours: Ca has 6 Br (4 at 2.88 and 2 at 2.89 Å) [CaBr₆ octahedron, angles 83 to 97°]. Br has 3 Ca (2 at 2.88 and 1 at 2.89 Å).", "Formation energy: −2.070 eV per atom, from fcc Ca (space group Fm-3m) and solid Br₂ (space group Cmce).", "Magnetism: no moments survive from a start with parallel spins.", "Band gap (PBE+D3): 4.54 eV, direct, at Γ."]}, "run_times": {"this_calculation": ["PBE+D3 single point, 2 runs (6 atoms): 8 s (48 k-points, spin-polarised) and 8 s (192 k-points) on 4 vCPUs (Intel Xeon).", "PBE+D3 relaxation (6 atoms, 48 k-points, 5 steps): 7 s on 4 vCPUs (Intel Xeon).", "PBE+D3 single point with band energies, 2 runs (6 atoms, 48 k-points): 5 s (bands at 4 k-points) and 13 s (bands at 87 k-points) on 4 vCPUs (Intel Xeon).", "s-dftd3, D3 dispersion energies at several volumes (6 atoms): 1 s on 4 vCPUs (AMD EPYC).", "Together these used 2.8 vCPU-minutes."]}}